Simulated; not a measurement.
{"formula": "Pt2CuGa3", "space_group": "R-3c", "property": "Bader charges", "method": {"name": "r²SCAN, with Bader's analysis of the density", "program": "our DFT code", "known_error": "In our tests on over 100 crystals, our DFT code's and VASP's mean charges of an element differed by 0.01 e in the median, and by about 0.3 e at most, in perchlorates, where our DFT code's match a calculation with all the electrons."}, "notes": ["A Bader charge is not an oxidation state: in a salt it's usually smaller, and in an alloy it also counts how the atoms share the space.", "Our own script averages the atoms' charges, and gives any maximum of the density on a bond between two like atoms of a non-metal or metalloid to those atoms.", "Electrons between the atoms, as in an electride, count as an atom's unless the density has a maximum there.", "The values leave out spin–orbit coupling."], "values": {"mean_charges_e": {"Pt": -1.0, "Cu": -0.03, "Ga": 0.68}, "mean_basin_volumes_Å3": {"Pt": 22.0, "Cu": 13.9, "Ga": 13.8}}, "structure": {"cell": {"a": 6.62, "c": 15.686}, "sites": [["Pt", "12c", 0, 0, 0.1611], ["Cu", "6b", 0, 0, 0], ["Ga", "18e", 0.3269, 0, 0.25]], "relaxed_in": "r²SCAN", "starting_structure": "a calculated one from the Alexandria database"}, "ground_state": {"method": "r²SCAN", "program": "our DFT code", "energy_above_hull_meV_per_atom": 62, "magnetic_order": "none"}, "run_times": {"this_property": ["Our DFT code, r²SCAN single point with Bader charges (12 atoms, 8×8×8 k-mesh): 49 s on 4 vCPUs (Intel Xeon)."]}}